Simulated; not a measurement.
{"formula": "Re2OBr8", "space_group": "P-1", "property": "altermagnetism and spin splitting", "method": {"name": "r²SCAN+rVV10", "program": "dft", "known_error": "Its classing of a given order agreed with a second analysis for all 137 antiferromagnets in our tests, so it is as sure as the calculated order and structure."}, "notes": ["These values belong to the calculated collinear order, which may well not be the real one, and another order would have others.", "The values leave out spin–orbit coupling.", "The remaining notes are on the crystal's structure and ground state.", "The ground state's two gaps alone don't show whether spin–orbit coupling has inverted the bands.", "Without a U, r²SCAN+rVV10 can turn an insulating oxide or halide with moments into a metal.", "The magnetic orders were compared without spin–orbit coupling, which is strong on Re, and can change which is lowest.", "r²SCAN+rVV10 can give a metal moments that are too large, or that the real one lacks, and can choose the wrong order."], "caution": "The crystal's structure or ground state is in some doubt; see the notes after the results.", "structure": {"cell": {"a": 6.713, "b": 6.866, "c": 7.303, "alpha": 74.03, "beta": 73.9, "gamma": 84.94}, "sites": [["Re", "2i", 0.0877, 0.2614, 0.9067], ["O", "1a", 0, 0, 0], ["Br", "2i", 0.1706, 0.6541, 0.2803], ["Br", "2i", 0.1911, 0.6356, 0.802], ["Br", "2i", 0.3203, 0.184, 0.1212], ["Br", "2i", 0.3563, 0.2076, 0.6222]], "relaxed_in": "r²SCAN+rVV10", "starting_structure": "a calculated one from the Alexandria database"}, "values": {"is_altermagnet": false, "largest_spin_moment_within_a_sphere_μB": 0.61}, "ground_state": {"method": "r²SCAN+rVV10", "program": "dft", "energy_above_hull_meV_per_atom": 28, "magnetic_order": "antiferromagnetic"}, "notes_on_the_results": {"notes": ["In the calculated order, spins are opposed in all of the Re–Re pairs at 3.65 Å and in all at 3.86 Å. The real crystal's pattern can be another.", "It isn't an altermagnet, since a translation takes one spin's atoms to the other's, which makes the two spins' bands the same at every k-point. None of the orders that were searched is one.", "The remaining notes are on the crystal's structure and ground state.", "The crystal's relaxation began in space group C2/m with 11 atoms in the primitive cell, and didn't keep that symmetry.", "The pattern of the opposed spins is in doubt, since the order that was lowest in rougher runs seems to lack a change of structure by which the ground state gained."]}}